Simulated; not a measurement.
{"formula": "In4Te3", "space_group": "Pnnm", "property": "relaxed structure and ground state", "method": {"name": "rVV10", "program": "VASP 6.6.1", "in_general": "The crystal is relaxed with density functional theory in VASP, a plane-wave PAW code, using rVV10, a nonlocal van der Waals functional, with spin. DFT starts from a learned potential's guess (PET-MAD or PET-OMat) where that lies near the starting structure, and from the starting structure too where the guess goes far. A few collinear magnetic orders are tried wherever a moment survives, and the relaxation keeps the starting symmetry unless such an order lowers it. All this is at 0 K, for perfectly ordered crystals, without zero-point energy, spin–orbit coupling or a Hubbard U. VASP gives the energies, forces and stresses, and our own optimiser moves the atoms and the cell, with the stress corrected for the finite cutoff.", "caveats": ["Spin–orbit coupling, which is left out, may narrow or close this gap. In our tests on 257 tellurides, pooled over methods from PBE and r²SCAN to hybrids and G₀W₀, it took 0.2 eV off the gap in the median, and up to 0.6."]}, "values": {"volume_Å3_per_atom": 34.19, "density_g_per_cm3": 5.84, "formation_energy_eV_per_atom": -0.279, "band_gap_eV": 0.07, "least_direct_gap_eV": 0.07, "magnetic_order": "none"}, "structure": {"cell": {"a": 13.105, "b": 16.034, "c": 4.556}, "sites": [["In", "4g", 0.0235, 0.1833, 0], ["In", "4g", 0.1068, 0.4297, 0], ["In", "4g", 0.1474, 0.0368, 0], ["In", "4g", 0.1594, 0.7166, 0], ["Te", "4g", 0.3541, 0.4231, 0], ["Te", "4g", 0.3612, 0.0974, 0], ["Te", "4g", 0.3675, 0.7768, 0]], "relaxed_in": "rVV10", "starting_structure": "a measured one from the Crystallography Open Database", "before_relaxation": {"space_group": "Pnnm", "cell": {"a": 12.756, "b": 15.63, "c": 4.441}, "sites": [["In", "4g", 0.0248, 0.1831, 0], ["In", "4g", 0.1019, 0.4276, 0], ["In", "4g", 0.1459, 0.036, 0], ["In", "4g", 0.1551, 0.7154, 0], ["Te", "4g", 0.3519, 0.4223, 0], ["Te", "4g", 0.3605, 0.0965, 0], ["Te", "4g", 0.3626, 0.7739, 0]]}}, "measured": ["Measured at an unlisted temperature: a = 12.756 Å, b = 15.630 Å and c = 4.441 Å (Hogg and Sutherland, Acta Crystallographica B 29, 2483, 1973; COD 2106339). The relaxed volume is 8.1% larger. In the measured cell, the relaxed fractional coordinates put every atom within 0.08 Å of its measured place."], "notes_on_the_results": {"notes": ["Relaxed In₄Te₃: space group Pnnm, 28 atoms in the primitive cell, 34.19 Å³ per atom, 5.84 g/cm³", "Neighbours: In1 has 2 In at 2.86 and 2.88 Å and 4 Te (2 at 3.08 and 2 at 3.61 Å) [InTe₄, all to one side, with angles of 78, 93, 95 and 169°]. In2 has 5 Te (1 at 3.24, 2 at 3.36 and 2 at 3.55 Å) and 1 In at 3.60 Å [2 more Te at 3.97 Å]. In3 and In4 have 1 In at 2.86 to 2.88 Å and 3 Te at 2.89 to 2.99 Å [InTe₃, with angles of 99, 102, 103 and 107°]. Te1 has 5 In (2 at 2.92, 1 at 3.24 and 2 at 3.61 Å). Te2 has 5 In (1 at 2.97, 2 at 2.99 and 2 at 3.55 Å). Te3 has 5 In (1 at 2.89, 2 at 3.08 and 2 at 3.36 Å).", "DFT ends in this structure both from the starting structure and from a learned potential's guess.", "Formation energy: −0.279 eV per atom, from fcc In (space group Fm-3m, not its usual form) and trigonal Te (space group P3_121).", "Magnetism: no moments survive from a start with parallel spins.", "Band gap (rVV10): 0.07 eV, direct, at a point near k = (0.01, 0.05, 0). Spin–orbit coupling, which is left out, may narrow or close this gap. In our tests on 257 tellurides, pooled over methods from PBE and r²SCAN to hybrids and G₀W₀, it took 0.2 eV off the gap in the median, and up to 0.6. Here k is in the reciprocal axes of the conventional cell."]}, "run_times": {"this_calculation": ["The learned potential PET-MAD, first guess at the structure, which DFT may not use (28 atoms): 17 s on 4 vCPUs (AMD EPYC).", "VASP, rVV10 single point, 2 runs (28 atoms, 6 k-points, spin-polarised, light settings): 2.3 to 3.5 min each on 32 vCPUs (AMD EPYC).", "The learned potential PET-OMat, finite-difference Hessian to precondition DFT's relaxation, 4 runs (28 atoms): 15 to 18 s each on 4 vCPUs (AMD EPYC), summing to 66 s.", "VASP, rVV10 relaxation, 4 runs (28 atoms): from 17 min (24 k-points, 3 steps) to 42 min (24 k-points, 6 steps) on 32 vCPUs (AMD EPYC), summing to 98 min.", "VASP, rVV10 single point with band energies (28 atoms, 24 k-points, bands at 133 k-points): 49 min on 32 vCPUs (AMD EPYC).", "Together these used 82 vCPU-hours."]}}